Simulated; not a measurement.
{"formula": "BiScO3", "space_group": "Pnma", "property": "pair of antisites", "of": {"defect": "Bi and Sc on each other's sites", "charge": 0}, "method": {"name": "r²SCAN supercell, relaxed in a fixed cell", "program": "dft", "known_error": "It wasn't checked against measurement; in our tests larger cells changed it by up to 0.52 eV, and may change it by more where the two atoms aren't neighbours or leave their sites."}, "notes": ["Two nearby atoms of unlike elements, from among Bi and Sc, were exchanged in a supercell of 160 atoms that repeats every 11.7 Å, and all atoms were relaxed in the fixed cell.", "Only the neutral defect was calculated, though in a crystal with a gap a charged one may cost less.", "An element's sites are numbered in the order in which the structure lists them.", "The values leave out spin–orbit coupling.", "The remaining notes are on the crystal's structure and ground state.", "With spin–orbit coupling a gap in r²SCAN is usually too narrow, so it needn't be nearer the real one than the gap without."], "caution": "The crystal's structure or ground state is in some doubt; see the notes after the results.", "values": {"energy_to_exchange_two_nearby_atoms_eV": 1.8}, "structure": {"cell": {"a": 11.66, "b": 16.195, "c": 5.834}, "sites": [["Bi", "4c", 0.111, 0.25, 0.1883], ["Bi", "4c", 0.3792, 0.25, 0.8206], ["Bi", "8d", 0.1349, 0.0007, 0.321], ["Sc", "8d", 0.1212, 0.1251, 0.7542], ["Sc", "8d", 0.1285, 0.6247, 0.7509], ["O", "4c", 0.1626, 0.25, 0.8207], ["O", "4c", 0.3255, 0.25, 0.1829], ["O", "8d", 0.0092, 0.1482, 0.0369], ["O", "8d", 0.015, 0.6543, 0.4661], ["O", "8d", 0.0815, 0.5007, 0.6852], ["O", "8d", 0.233, 0.1043, 0.4671], ["O", "8d", 0.2551, 0.0927, 0.9731]], "relaxed_in": "r²SCAN", "starting_structure": "a measured one from the Crystallography Open Database"}, "ground_state": {"method": "r²SCAN", "program": "dft", "energy_above_hull_meV_per_atom": 25, "magnetic_order": "none"}, "notes_on_the_results": {"notes": ["The cheapest pair is Bi1–Sc2 (3.47 Å), whose exchange takes 1.80 eV.", "The mean distance to the atoms that were nearest to each site goes from 2.22 to 2.07 Å with Sc on Bi1's site (3 O, which end at 1.98 to 2.19 Å) and from 2.12 to 2.33 Å with Bi on Sc2's site (6 O, which end at 2.24 to 2.43 Å). The distances that shorten by 0.4 Å or more, to under 3.6 Å, are 1 O–Sc from 2.94 to 2.49 Å, 1 O–Sc from 3.20 to 2.61 Å, 1 Bi–O from 3.20 to 2.78 Å, 2 O–O from 3.69 to 3.26 Å, 1 O–O from 4.13 to 3.31 Å and 1 O–O from 4.33 to 3.47 Å. One O atom moves by 0.7 Å.", "The crystal's gap in r²SCAN is 3.23 eV, and the swap leaves 2.0 electrons in it, about 0.4 eV above the valence band.", "A learned potential (PET-OMat) gave DFT its first guesses. It also pushed the atoms around this pair to look for other minima, and the lowest that it reached in that way led DFT to the same energy as another starting structure. Also relaxed: Bi3–Sc2 (3.44 Å), 0.07 eV higher; Bi1–Sc2 (3.67 Å), 0.09 eV higher; Bi3–Sc2 (3.69 Å), 0.09 eV higher; Bi3–Sc2 (3.23 Å), 0.10 eV higher; Bi3–Sc1 (3.52 Å), 0.24 eV higher; Bi1–Sc1 (3.24 Å), 0.26 eV higher; Bi2–Sc1 (3.65 Å), 0.31 eV higher; Bi2–Sc1 (3.50 Å), 0.31 eV higher; Bi2–Sc2 (3.23 Å), 0.36 eV higher; Bi3–Sc1 (3.64 Å), 0.37 eV higher; Bi3–Sc1 (3.24 Å) from its first guess, 0.48 eV higher; Bi3–Sc1 (3.24 Å) from a pushed guess, 0.63 eV higher.", "The remaining notes are on the crystal's structure and ground state.", "The ground state's band edges weren't searched for again with spin–orbit coupling, so its gap with that may be too wide.", "Without spin–orbit coupling, a wide gap in r²SCAN of an oxide of Bi is typically within about 10% of the measured edge of absorption."]}, "run_times": {"this_property": ["Choice of a supercell: 1 s on 16 vCPUs (AMD EPYC).", "The learned potential PET-OMat, relaxations of a supercell with an antisite pair (160 atoms, 12 defect positions): 4.8 min on 16 vCPUs (AMD EPYC).", "r²SCAN relaxation in a fixed cell, 18 runs (160 atoms, 4 k-points): from 96 s to 4.8 min (both of those: 8 steps) on 16 vCPUs, summing to 52 min.", "r²SCAN single point, 41 runs: from 20 s (80 atoms, 8 k-points) to 6.5 min (160 atoms, 12 k-points) on 16 vCPUs, summing to 1.7 h.", "Together these used 43 vCPU-hours.", "Its runs, timed or not, include those on the perfect crystal."]}}